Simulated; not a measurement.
{"formula": "MnSn2", "space_group": "I4/mcm", "property": "altermagnetism and spin splitting", "method": {"name": "r²SCAN", "program": "dft", "known_error": "Its classing of a given order agreed with a second analysis for all 137 antiferromagnets in our tests, and r²SCAN overstated the largest splitting by 40% in the one metal that we set against photoemission (Yang et al., arXiv:2405.12575)."}, "notes": ["The remaining notes are on the crystal's structure and ground state.", "A crystal with this formula and space group has been made, but this one began from another, predicted structure, and needn't have the same arrangement of atoms.", "r²SCAN puts grey tin, the reference for Sn, about 0.1 eV per atom too far below white tin, the metal (against the real difference in Mehl et al., arXiv:2010.07168). So a metal's formation energy can be about 0.1 eV too high for each Sn atom, as our fit to measured intermetallics also finds, with a wide scatter. That changes its energy above the hull only where elemental Sn is a competing phase.", "r²SCAN can give a metal moments that are too large, or that the real one lacks, and can choose the wrong order.", "r²SCAN's large moments on Mn made several metals' volumes over 5% too large in our tests."], "caution": "The crystal's structure or ground state is in some doubt; see the notes after the results.", "structure": {"cell": {"a": 6.701, "c": 11.579}, "sites": [["Mn", "4a", 0, 0, 0.25], ["Mn", "4c", 0, 0, 0], ["Sn", "16l", 0.1612, 0.6612, 0.1311]], "relaxed_in": "r²SCAN", "starting_structure": "a calculated one from the Alexandria database"}, "values": {"is_altermagnet": true, "largest_spin_moment_within_a_sphere_μB": 3.9, "wave_type": "g", "mean_splitting_in_the_top_1_eV_of_filled_states_eV": 0.069, "mean_splitting_in_the_bottom_1_eV_of_empty_states_eV": 0.062, "largest_splitting_in_those_filled_states_eV": 0.522, "largest_spin_polarisation_of_a_current_percent": 0, "is_clearly_below_other_sorts_of_order": null, "best_other_order_less_best_altermagnet_meV_per_magnetic_atom": 19}, "measured": ["Measured on MnSn2 (tetragonal, I4/mcm): ordered moment 2.33 μB (for Mn, 4.2 K)."], "ground_state": {"method": "r²SCAN", "program": "dft", "energy_above_hull_meV_per_atom": 62, "magnetic_order": "antiferromagnetic"}, "notes_on_the_results": {"notes": ["In the calculated order, spins are opposed in half of the Mn1–Mn2 pairs at 2.89 Å. An element's sites are numbered as they come in the structure. The real crystal's pattern can be another.", "It is an altermagnet, of g-wave type. No translation or inversion takes one spin's atoms to the other's, but a mirror does. So the two spins' bands are split, with a sign that changes across four surfaces through Γ. Of the orders that were searched, the best that isn't an altermagnet lies 19 meV per Mn higher. An order that alternates from cell to cell is no altermagnet. For each of the 3 distinct ways to double the cell, the one that is most like this order was also run, with no atom moved from this order's own relaxed structure. The lowest of those, which alternates across the (101) planes, lies 66 meV per Mn higher. The energy that is given for the best other order counts the lowest of the doubled cells too.", "The splittings leave out spin–orbit coupling, and are between each band and the same band of the other spin at its k-point. A mean splitting is over a mesh of 251 k-points that is skewed to keep off the planes where symmetry allows no splitting. The largest splitting found in the top 1 eV of the filled states is 0.52 eV, between −0.24 and +0.29 eV from the Fermi level, at a point near k = (0.53, 0.24, 0.01). Bands are paired in order of energy, which understates a splitting where they cross. By its symmetry, a current is unpolarised in every direction. Here k is in the reciprocal axes of the conventional cell.", "The remaining notes are on the crystal's structure and ground state.", "Another structure of this formula, a measured one (COD 2207460) in space group I4/mcm too but with its atoms arranged differently, lies 12 meV per atom below the crystal.", "In its magnetic order, a distortion shifts atoms by up to 0.03 Å, which is averaged out in the structure that is given."]}, "run_times": {"this_property": ["r²SCAN single point with band energies (12 atoms, 432 k-points, bands at 125 k-points, spin-polarised): 45 s on 16 vCPUs (AMD EPYC).", "r²SCAN single point, 4 runs (spin-polarised): from 13 s (12 atoms, 6×6×6 k-mesh) to 96 s (24 atoms, 108 k-points) on 16 vCPUs (AMD EPYC), summing to 3.0 min.", "Together these used 60 vCPU-minutes."]}}